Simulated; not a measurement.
{"formula": "C17H19Co", "space_group": "P2_1", "property": "effective masses", "method": {"name": "r²SCAN+rVV10 without spin–orbit coupling or phonons, as the bare bands' conductivity masses, averaged over each edge's carriers at 300 K", "program": "The DFT code and BoltzTraP2 26.3.1"}, "notes": ["A carrier's mass is the harmonic mean over directions.", "The distance to the next band is the least at one k-point, among the states within 0.1 eV of the edge.", "A density-of-states mass gives the effective density of states at 300 K, and can lie under the conductivity mass where a band isn't parabolic.", "Values are capped at 50 mₑ. A heavier mass is only rough, and the interpolation's noise can make it far too light.", "Coordinates of k are in the reciprocal axes of the conventional cell.", "The remaining notes are on the crystal's structure and ground state.", "In a crystal of molecules, the gap in r²SCAN+rVV10 was typically 35 to 45% narrower than by G₀W₀ in our tests."], "caution": "Some of these results are doubtful; see the notes after them.", "structure": {"cell": {"a": 6.934, "b": 7.703, "c": 12.315, "beta": 101.95}, "sites": [["Co", "2a", 0.0649, 0.0016, 0.2875], ["C", "2a", 0.0364, 0.486, 0.9713], ["C", "2a", 0.0494, 0.0825, 0.1245], ["C", "2a", 0.0504, 0.2655, 0.2757], ["C", "2a", 0.0622, 0.2753, 0.704], ["C", "2a", 0.0738, 0.6917, 0.8214], ["C", "2a", 0.0817, 0.3904, 0.6123], ["C", "2a", 0.1311, 0.8828, 0.4292], ["C", "2a", 0.1505, 0.7686, 0.3366], ["C", "2a", 0.203, 0.1923, 0.7964], ["C", "2a", 0.235, 0.5007, 0.013], ["C", "2a", 0.2467, 0.0905, 0.1889], ["C", "2a", 0.2469, 0.206, 0.2792], ["C", "2a", 0.2484, 0.4604, 0.5676], ["C", "2a", 0.2649, 0.949, 0.5304], ["C", "2a", 0.2789, 0.7027, 0.8676], ["C", "2a", 0.3138, 0.6736, 0.3022], ["C", "2a", 0.3557, 0.6101, 0.9618], ["H", "2a", 0.0055, 0.3545, 0.3335], ["H", "2a", 0.0546, 0.9014, 0.9899], ["H", "2a", 0.1271, 0.1447, 0.8599], ["H", "2a", 0.2015, 0.5719, 0.5138], ["H", "2a", 0.2026, 0.0648, 0.5613], ["H", "2a", 0.2779, 0.0819, 0.7669], ["H", "2a", 0.2891, 0.8522, 0.5973], ["H", "2a", 0.2857, 0.6602, 0.212], ["H", "2a", 0.3065, 0.3622, 0.5182], ["H", "2a", 0.3015, 0.4263, 0.0859], ["H", "2a", 0.3166, 0.284, 0.8358], ["H", "2a", 0.3307, 0.5427, 0.3373], ["H", "2a", 0.3701, 0.5014, 0.6342], ["H", "2a", 0.3723, 0.0208, 0.1717], ["H", "2a", 0.3733, 0.7843, 0.8288], ["H", "2a", 0.3745, 0.2384, 0.3427], ["H", "2a", 0.4087, 0.9835, 0.5137], ["H", "2a", 0.4537, 0.7414, 0.329], ["H", "2a", 0.5121, 0.6184, 0.9976]], "relaxed_in": "r²SCAN+rVV10", "starting_structure": "a measured one from the Crystallography Open Database"}, "values": {"electron_mass_mₑ": 11, "electron_masses_by_direction_mₑ": {"along b": 5.0, "along c": 16, "normal to the bc plane": "over 50"}, "electron_density_of_states_mass_mₑ": 9.6, "effective_density_of_conduction_states_at_300_K_per_cm3": 7.5e+20, "conduction_bottom_at": "near k = (0.26, 0, 0.03)", "distance_to_the_next_conduction_band_eV": 0.0, "hole_mass_mₑ": "over 50", "hole_masses_by_direction_mₑ": {"along b": "over 50", "at 24° from [10−1]": "over 50", "at 8° from [101]": "over 50"}, "hole_density_of_states_mass_mₑ": 26, "effective_density_of_valence_states_at_300_K_per_cm3": 3.3e+21, "valence_top_at": "zone-boundary point k = (0, 0, 0.5)", "distance_to_the_next_valence_band_eV": 0.0}, "ground_state": {"method": "r²SCAN+rVV10", "program": "dft", "energy_above_hull_meV_per_atom": 171, "magnetic_order": "none"}, "notes_on_the_results": {"notes": ["Electrons, whose edge lies at a point near k = (0.26, 0, 0.03): 5.01 mₑ along b, 16.3 along c and 750 normal to the bc plane, with a harmonic mean of 11.4. Their density-of-states mass, with all bands and valleys, is 9.59 mₑ. At the edge's own wavevector, the next band lies 0.10 eV higher. Among the states within 0.1 eV of the edge, that vertical distance falls to zero.", "The valence band comes within 0.02 eV of its top at a point near k = (0.26, 0, 0.03) too.", "Holes, whose edge lies at the zone-boundary point k = (0, 0, 0.5): 110 mₑ along b, 620 at 24° from [10−1] and 1400 at 8° from [101], with a harmonic mean of 270. Their band comes within 0.02 eV of that edge at a point near k = (0.26, 0, 0.03), where the gap counts as direct. Their density-of-states mass, with all bands and valleys, is 25.7 mₑ. At the edge's own wavevector, the next band lies 0.03 eV lower. Among the states within 0.1 eV of the edge, that vertical distance falls to zero.", "HSE06 puts the conduction bottom at Γ, so the electrons' masses may differ from these.", "The remaining notes are on the crystal's structure and ground state.", "Its volume ends 6% smaller than in the measured structure from which it began. The calculation leaves out thermal and zero-point expansion."], "on_the_method": {"known_error": "We have no test on crystals of molecules or on bands as narrow as its electrons' and holes', whose masses depend strongly on the functional, and whose real carriers often hop as small polarons."}}, "run_times": {"this_property": ["r²SCAN+rVV10 single point with band energies, 5 runs (74 atoms, 16 k-points): from 17 s (bands at 1 k-point) to 7.2 min (bands at 320 k-points) on 16 vCPUs (Intel Xeon), summing to 14 min.", "BoltzTraP2, band interpolation and Boltzmann transport (74 atoms, 6 bands, 139 irreducible k-points): 2 s on 4 vCPUs (AMD EPYC).", "Together these used 3.7 vCPU-hours."]}}